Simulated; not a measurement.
{"formula": "LiInSi2O6", "space_group": "C2/c", "property": "infrared spectrum", "method": {"name": "r²SCAN, from the harmonic vibrations at Γ and the Born charges", "program": "dft", "known_error": "In our tests of r²SCAN on 200 measured infrared and Raman lines of 41 crystals, half of the frequencies were within 1.6% and nine in ten within 7%, soft ones worst, but no intensity was compared with a measurement."}, "notes": ["By symmetry, the optical modes are 14Ag + 16Bg, seen in Raman spectra alone; and 13Au + 14Bu, seen in infrared spectra alone.", "Only a few kinds of bond are examined in naming a mode's motion, so it may also stretch others.", "The lines are at their harmonic, transverse frequencies. Stability away from Γ wasn't calculated. Intensities are areas, averaged over directions and for a mole of the formula as it's written. A relative one has the largest as 100, and is null where symmetry forbids the line. Brackets give the direction of the field that is absorbed. Only the main shares of the kinetic energy are given.", "The remaining notes are on the crystal's structure and ground state.", "The gap in r²SCAN is typically 20 to 30% too narrow, by our tests."], "caution": "Some of these results are doubtful; see the notes after them.", "values": {"infrared_active_lines": 27, "strongest_line_cm-1": 858, "its_intensity_km_per_mol": 1301, "total_intensity_km_per_mol": 7298, "highest_polar_longitudinal_frequency_cm-1": 1155, "lines": [{"frequency_cm-1": 103, "symmetry": "Bg", "relative_intensity": null, "raman_active": true, "kinetic_energy": "In 71%, O 16%"}, {"frequency_cm-1": 110, "symmetry": "Bu (⊥ b)", "relative_intensity": 0, "raman_active": false, "kinetic_energy": "O 73%"}, {"frequency_cm-1": 115, "symmetry": "Ag", "relative_intensity": null, "raman_active": true, "kinetic_energy": "O 71%"}, {"frequency_cm-1": 140, "symmetry": "Ag", "relative_intensity": null, "raman_active": true, "kinetic_energy": "In 66%, O 17%, Si 16%"}, {"frequency_cm-1": 142, "symmetry": "Au (∥ b)", "relative_intensity": 8, "raman_active": false, "kinetic_energy": "O 58%, In 28%"}, {"frequency_cm-1": 142, "symmetry": "Bg", "relative_intensity": null, "raman_active": true, "kinetic_energy": "O 70%, Si 19%"}, {"frequency_cm-1": 171, "symmetry": "Bg", "relative_intensity": null, "raman_active": true, "kinetic_energy": "In 74%, O 16%"}, {"frequency_cm-1": 179, "symmetry": "Bu (⊥ b)", "relative_intensity": 5, "raman_active": false, "kinetic_energy": "O 43%, In 39%"}, {"frequency_cm-1": 192, "symmetry": "Ag", "relative_intensity": null, "raman_active": true, "kinetic_energy": "O 58%, Si 36%"}, {"frequency_cm-1": 216, "symmetry": "Bu (⊥ b)", "relative_intensity": 3, "raman_active": false, "kinetic_energy": "O 52%, In 27%"}, {"frequency_cm-1": 224, "symmetry": "Bg", "relative_intensity": null, "raman_active": true, "kinetic_energy": "O 54%, Li 24%"}, {"frequency_cm-1": 227, "symmetry": "Ag", "relative_intensity": null, "raman_active": true, "kinetic_energy": "O 76%, Si 18%"}, {"frequency_cm-1": 249, "symmetry": "Au (∥ b)", "relative_intensity": 2, "raman_active": false, "kinetic_energy": "O 70%, In 18%"}, {"frequency_cm-1": 278, "symmetry": "Bg", "relative_intensity": null, "raman_active": true, "kinetic_energy": "O 40%, Li 37%, Si 16%"}, {"frequency_cm-1": 286, "symmetry": "Bu (⊥ b)", "relative_intensity": 7, "raman_active": false, "kinetic_energy": "O 78%"}, {"frequency_cm-1": 294, "symmetry": "Ag", "relative_intensity": null, "raman_active": true, "kinetic_energy": "O 59%, Li 31%"}, {"frequency_cm-1": 296, "symmetry": "Au (∥ b)", "relative_intensity": 13, "raman_active": false, "kinetic_energy": "Li 60%, O 32%"}, {"frequency_cm-1": 306, "symmetry": "Bg", "relative_intensity": null, "raman_active": true, "kinetic_energy": "O 81%"}, {"frequency_cm-1": 310, "symmetry": "Bu (⊥ b)", "relative_intensity": 24, "raman_active": false, "kinetic_energy": "Li 64%, O 29%"}, {"frequency_cm-1": 316, "symmetry": "Au (∥ b)", "relative_intensity": 0, "raman_active": false, "kinetic_energy": "O 78%"}, {"frequency_cm-1": 331, "symmetry": "Ag", "relative_intensity": null, "raman_active": true, "kinetic_energy": "Li 56%, O 38%"}, {"frequency_cm-1": 337, "symmetry": "Bg", "relative_intensity": null, "raman_active": true, "kinetic_energy": "O 76%, Li 20%"}, {"frequency_cm-1": 351, "symmetry": "Bu (⊥ b)", "relative_intensity": 6, "raman_active": false, "kinetic_energy": "O 65%, Si 16%"}, {"frequency_cm-1": 361, "symmetry": "Ag", "relative_intensity": null, "raman_active": true, "kinetic_energy": "O 77%, Si 20%"}, {"frequency_cm-1": 364, "symmetry": "Bg", "relative_intensity": null, "raman_active": true, "kinetic_energy": "O 73%"}, {"frequency_cm-1": 381, "symmetry": "Au (∥ b)", "relative_intensity": 6, "raman_active": false, "kinetic_energy": "O 62%, Li 24%"}, {"frequency_cm-1": 399, "symmetry": "Ag", "relative_intensity": null, "raman_active": true, "kinetic_energy": "O 95%"}, {"frequency_cm-1": 402, "symmetry": "Au (∥ b)", "relative_intensity": 7, "raman_active": false, "kinetic_energy": "O 90%"}, {"frequency_cm-1": 417, "symmetry": "Bu (⊥ b)", "relative_intensity": 3, "raman_active": false, "kinetic_energy": "O 76%"}, {"frequency_cm-1": 440, "symmetry": "Au (∥ b)", "relative_intensity": 17, "raman_active": false, "kinetic_energy": "O 63%, Si 35%"}, {"frequency_cm-1": 446, "symmetry": "Bu (⊥ b)", "relative_intensity": 5, "raman_active": false, "kinetic_energy": "O 50%, Li 38%"}, {"frequency_cm-1": 448, "symmetry": "Bg", "relative_intensity": null, "raman_active": true, "kinetic_energy": "O 54%, Si 28%"}, {"frequency_cm-1": 467, "symmetry": "Bg", "relative_intensity": null, "raman_active": true, "kinetic_energy": "Li 68%, O 22%"}, {"frequency_cm-1": 478, "symmetry": "Bu (⊥ b)", "relative_intensity": 83, "raman_active": false, "kinetic_energy": "O 56%, Li 27%, Si 16%"}, {"frequency_cm-1": 499, "symmetry": "Ag", "relative_intensity": null, "raman_active": true, "kinetic_energy": "O 74%, Si 26%"}, {"frequency_cm-1": 502, "symmetry": "Au (∥ b)", "relative_intensity": 9, "raman_active": false, "kinetic_energy": "O 68%, Si 29%"}, {"frequency_cm-1": 529, "symmetry": "Bu (⊥ b)", "relative_intensity": 1, "raman_active": false, "kinetic_energy": "O 51%, Si 28%, Li 16%"}, {"frequency_cm-1": 531, "symmetry": "Bg", "relative_intensity": null, "raman_active": true, "kinetic_energy": "O 89%"}, {"frequency_cm-1": 541, "symmetry": "Ag", "relative_intensity": null, "raman_active": true, "kinetic_energy": "O 64%, Si 30%"}, {"frequency_cm-1": 546, "symmetry": "Au (∥ b)", "relative_intensity": 3, "raman_active": false, "kinetic_energy": "O 98%"}, {"frequency_cm-1": 562, "symmetry": "Bg", "relative_intensity": null, "raman_active": true, "kinetic_energy": "O 63%, Si 22%"}, {"frequency_cm-1": 615, "symmetry": "Bu (⊥ b)", "relative_intensity": 17, "raman_active": false, "kinetic_energy": "O 52%, Si 44%"}, {"frequency_cm-1": 652, "symmetry": "Ag", "relative_intensity": null, "raman_active": true, "kinetic_energy": "O 65%, Si 33%"}, {"frequency_cm-1": 771, "symmetry": "Au (∥ b)", "relative_intensity": 0, "raman_active": false, "kinetic_energy": "Si 87%", "motion": "stretches Si–O"}, {"frequency_cm-1": 772, "symmetry": "Bg", "relative_intensity": null, "raman_active": true, "kinetic_energy": "Si 84%, O 16%", "motion": "stretches Si–O"}, {"frequency_cm-1": 826, "symmetry": "Au (∥ b)", "relative_intensity": 9, "raman_active": false, "kinetic_energy": "O 76%, Si 23%", "motion": "stretches Si–O"}, {"frequency_cm-1": 840, "symmetry": "Bg", "relative_intensity": null, "raman_active": true, "kinetic_energy": "O 77%, Si 23%", "motion": "stretches Si–O"}, {"frequency_cm-1": 858, "symmetry": "Bu (⊥ b)", "relative_intensity": 100, "raman_active": false, "kinetic_energy": "O 65%, Si 35%", "motion": "stretches Si–O"}, {"frequency_cm-1": 933, "symmetry": "Ag", "relative_intensity": null, "raman_active": true, "kinetic_energy": "O 60%, Si 39%", "motion": "stretches Si–O"}, {"frequency_cm-1": 997, "symmetry": "Bg", "relative_intensity": null, "raman_active": true, "kinetic_energy": "O 66%, Si 34%", "motion": "stretches Si–O"}, {"frequency_cm-1": 1002, "symmetry": "Bu (⊥ b)", "relative_intensity": 95, "raman_active": false, "kinetic_energy": "O 75%, Si 25%", "motion": "stretches Si–O"}, {"frequency_cm-1": 1005, "symmetry": "Ag", "relative_intensity": null, "raman_active": true, "kinetic_energy": "O 75%, Si 25%", "motion": "stretches Si–O"}, {"frequency_cm-1": 1017, "symmetry": "Au (∥ b)", "relative_intensity": 51, "raman_active": false, "kinetic_energy": "O 71%, Si 29%", "motion": "stretches Si–O"}, {"frequency_cm-1": 1024, "symmetry": "Bu (⊥ b)", "relative_intensity": 30, "raman_active": false, "kinetic_energy": "O 65%, Si 34%", "motion": "stretches Si–O"}, {"frequency_cm-1": 1024, "symmetry": "Ag", "relative_intensity": null, "raman_active": true, "kinetic_energy": "O 70%, Si 29%", "motion": "stretches Si–O"}, {"frequency_cm-1": 1057, "symmetry": "Au (∥ b)", "relative_intensity": 57, "raman_active": false, "kinetic_energy": "O 84%, Si 16%", "motion": "stretches Si–O"}, {"frequency_cm-1": 1063, "symmetry": "Bg", "relative_intensity": null, "raman_active": true, "kinetic_energy": "O 86%", "motion": "stretches Si–O"}]}, "structure": {"cell": {"a": 9.813, "b": 9.103, "c": 5.392, "beta": 110.57}, "sites": [["Li", "4e", 0, 0.242, 0.25], ["In", "4e", 0, 0.8918, 0.25], ["Si", "8f", 0.1979, 0.4151, 0.7192], ["O", "8f", 0.1229, 0.083, 0.1641], ["O", "8f", 0.1267, 0.2569, 0.6304], ["O", "8f", 0.1466, 0.4805, 0.9554]], "relaxed_in": "r²SCAN", "starting_structure": "a measured one from the Crystallography Open Database"}, "ground_state": {"method": "r²SCAN", "program": "dft", "energy_above_hull_meV_per_atom": 0, "magnetic_order": "none"}, "notes_on_the_results": {"notes": ["The second strongest line, at 1002 cm⁻¹, is 95% as strong as the strongest, so a small error could make them change places.", "The Born charges, as means over directions and each element's atoms, are 1.09 for Li, 3.27 for In, 3.34 for Si and −1.84 for O. A line's dipole needn't follow from the mean Born charges, since their principal values run from −2.93 to −1.15 for O."]}, "run_times": {"this_property": ["r²SCAN DFPT Γ-point phonons, permittivity and Born charges with their ground state (20 atoms, 45 k-points, further k-points of its own for the field's response): 5.8 min on 4 vCPUs (AMD EPYC 7R43)."]}}